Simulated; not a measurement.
{"formula": "Tl2CdCoF6", "space_group": "P2/m", "property": "effective masses", "method": {"name": "r²SCAN+U without spin–orbit coupling or phonons, as the bare bands' conductivity masses, averaged over each edge's carriers at 300 K", "program": "The DFT code and BoltzTraP2 26.3.1"}, "notes": ["A carrier's mass is the harmonic mean over directions.", "The distance to the next band is the least at one k-point, among the states within 0.1 eV of the edge.", "Spin–orbit coupling on its heavy atoms can change the masses markedly.", "The moments are held in their order, which a real crystal may have lost at 300 K. Another order, even of nearly the same energy, can halve or double a heavy mass.", "These masses can depend strongly on the U, and with the same U two codes differed by a quarter in one of our tests. Real carriers in such a crystal may hop as small polarons, which are left out.", "The remaining notes are on the crystal's structure and ground state.", "In our tests on five chlorides and bromides, the gap in r²SCAN with a U was up to 1.5 eV too narrow. We have tested no fluoride, whose gap may be several eV too narrow.", "With spin–orbit coupling a gap in r²SCAN+U is usually too narrow, so it needn't be nearer the real one than the gap without.", "r²SCAN+U can choose the wrong magnetic order, or give one to a crystal that really has none.", "With a U, an order of the d orbitals can distort a crystal far more than it really does."], "caution": "Some of these results are doubtful; see the notes after them.", "values": {"electron_mass_mₑ": 0.59, "electron_masses_by_direction_mₑ": {"at 2° from a": 0.81, "across that direction": 0.52}, "electron_density_of_states_mass_mₑ": 0.59, "effective_density_of_conduction_states_at_300_K_per_cm3": 1.1e+19, "distance_to_the_next_conduction_band_of_its_spin_eV": 0.41, "hole_mass_mₑ": 21, "hole_masses_by_direction_mₑ": {"at 25° from a": 14, "along b": 24, "at 11° from [101]": 36}, "hole_density_of_states_mass_mₑ": 11, "effective_density_of_valence_states_at_300_K_per_cm3": 8.6e+20, "distance_to_the_next_valence_band_of_its_spin_eV": 0.03}, "structure": {"cell": {"a": 4.303, "b": 6.023, "c": 6.015, "beta": 90.07}, "sites": [["Tl", "1a", 0, 0, 0], ["Tl", "1f", 0, 0.5, 0.5], ["Cd", "1e", 0.5, 0.5, 0], ["Co", "1g", 0.5, 0, 0.5], ["F", "1b", 0, 0.5, 0], ["F", "1c", 0, 0, 0.5], ["F", "4o", 0.4961, 0.2384, 0.7376]], "relaxed_in": "r²SCAN+U (U = 2.3 eV on Co)", "starting_structure": "a calculated one, made by putting other elements into a structure from the Materials Project or the Crystallography Open Database and relaxing it with the learned potential PET-OMat"}, "ground_state": {"method": "r²SCAN+U", "program": "dft", "energy_above_hull_meV_per_atom": 4, "magnetic_order": "antiferromagnetic"}, "notes_on_the_results": {"notes": ["The magnetic cell is twice as large as the crystal's primitive cell. That folds the bands, so the next band can be the same one, brought from another wavevector.", "The remaining notes are on the crystal's structure and ground state.", "The crystal's structure is within 0.1 Å of space group P4/mmm.", "The crystal's relaxation began in space group P4/mmm with 10 atoms in the primitive cell, and didn't keep that symmetry."], "on_the_method": {"known_error": "We have no test on magnets or on bands as narrow as its holes', whose masses depend strongly on the functional and the U, and whose real carriers often hop as small polarons."}}, "run_times": {"this_property": ["r²SCAN+U single point with band energies, 5 runs (20 atoms, 108 k-points, spin-polarised): from 26 s (bands at 56 k-points) to 72 s (bands at 320 k-points) on 16 vCPUs (Intel Xeon), summing to 4.1 min.", "BoltzTraP2, band interpolation and Boltzmann transport (20 atoms, 8 bands, 330 irreducible k-points): 4 s on 4 vCPUs (AMD EPYC).", "Together these used 65 vCPU-minutes."]}}